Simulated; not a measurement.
{"step": "dmap* + HCOOH* → Hdmap* + HCOO*", "abbreviations": {"Hdmap": "1-dimethylamino-2-propanol, C5H13NO", "dmap": "1-dimethylamino-2-propoxide, C5H12NO"}, "face": "Ni(111)", "about": "Part of a network of reactions for the thermal atomic layer deposition of Ni on itself. The slab was cut from the crystal at rev-vdW-DF2's lattice (a = 3.497 Å), and is 6.1 Å thick, with its lowest 50% of atoms held. It's a magnet in rev-vdW-DF2, with up to 0.7 μB on an atom, and the learned potentials that proposed its structures take no spin. In rev-vdW-DF2's tests of this slab with Cl, CO and an adatom, a finer k-mesh than the energies' moved an energy of adsorption by up to 0.01 eV (0.8%), a wider cell (where the site was the same) by 0.007 eV (0.4%), and more held layers by 0.01 eV (0.6%), where the percentages are of those energies' mean size. r²SCAN+rVV10 makes the clean slab a stronger magnet than rev-vdW-DF2 does (0.81 μB an atom against 0.65), and can stand apart on it: counted from CH₄ and H₂, it puts a C atom 0.48 eV higher, against at most 0.13 on the pure metals without spin.", "method": "Plane-wave PAW DFT in our DFT code. rev-vdW-DF2 made the structures and vibrations, from starts that learned potentials proposed, and r²SCAN+rVV10, optB88-vdW and RPBE are single points on those structures. optB88-vdW is close kin to rev-vdW-DF2, so their agreement shows little, and RPBE has no dispersion, so it binds large fragments too weakly. A star marks what is adsorbed. Each fragment is alone in its cell on a clean face, where a film that grows is crowded and rough. Energies are electronic, with no zero-point energy unless they say so. The slab is Ni100, with its lowest 50 atoms held, in a cell of 1.32 nm² by 25 Å, with a dipole correction. Its k-mesh is 2×2 shifted for structures and 2×2 shifted for energies, which are extrapolated from a Gaussian smearing of 0.2 eV. Each energy had a search for lower electronic states. rev-vdW-DF2's also tested for a magnet, and the other methods have spin only where it found one. Wavenumbers are with the slab held still, so by the reduced mass the stretch of a bond to one of its atoms is too low, by up to about half where that atom is much the lighter. Reactants and products are each at their lowest found, and apart, from runs that aren't among those timed here. Atoms count as bonded within 1.22 times the sum of their covalent radii plus 0.1 Å, and hollows of different stacking aren't told apart.", "search": "The learned potential PET-MAD began 18 scans and 40 guesses with the bonds half made, and refined the lowest, which it also tried at 24 other places. Another learned potential climbed from 32 copies of the lowest tops. DFT tried 3 of the lowest paths, and a lower one may exist. Moves between sites and conformers are taken to be faster than the step. One calculator jumped between all these structures, which is the likely cause of any warning on its trajectory's energy.", "known_errors": ["Against 15 barriers of small molecules on Ru, Rh, Ir and NiAl, derived from measurements (three are those of functionals that match molecular beams, one of them RPBE), the mean absolute error was 0.41 eV (46% of the mean size) in rev-vdW-DF2, 0.50 (55%) in r²SCAN+rVV10, 0.35 (39%) in optB88-vdW and 0.16 (18%) in RPBE. On average rev-vdW-DF2 put the 7 from the gas 0.56 eV (77%) too low, the 5 splittings on the surface 0.29 eV (31%) too low and the 3 recombinations 0.28 eV (22%) too high. In rev-vdW-DF2, 29 differences between them of over 0.2 eV (0.87 on average) were 58% off, and 86% had the right sign. So rev-vdW-DF2 missed our pass mark (0.2 eV and 25%, with differences under 50% off and 85% right in sign). RPBE met it. Trends between faces are barely tested. No measured case had a halogen, a precursor or a large ligand, or was on Mo or a silicide.", "A random 162 steps were searched again on PET-MAD alone, about three times as hard and from another seed. In rev-vdW-DF2 its top was over 0.1 eV lower (about 14% of a typical barrier) in 24, and that much higher in 11. Only 10 of the lower ones were converged saddles that lead to the products, and those were at most 0.5 eV lower.", "As a test of the program alone, VASP made r²SCAN+rVV10 single points on the same structures for 1099 steps of smaller fragments without spin. Its barriers differed from our DFT code's by a mean 0.004 eV (0.6% of their mean size), and by at most 0.03."], "outcome": "In DFT a rough band between a minimum of the reactants and one of the products showed no saddle above both, so the top is the highest minimum on it.", "top_above_the_reactants_eV": {"r²SCAN+rVV10": 0.25, "RPBE": 0.67}, "reaction_energy_eV": {"rev-vdW-DF2": 0.13, "r²SCAN+rVV10": 0.24, "optB88-vdW": 0.08, "RPBE": -0.08, "range": "0.32 eV, 242% of their mean size (0.16 eV without RPBE)", "signs": "differ, but only by RPBE's"}, "rates": {"about": "By transition-state theory, at kT/h over the highest in free energy of the top and the two sides, with no tunnelling, diffusion or count of equivalent paths. Where two fragments meet, a constant is per site, and is to be multiplied by both coverages. The adsorbate's atoms vibrate harmonically on a rigid slab, with imaginary modes and those under 50 cm⁻¹ raised to that, which understates the entropy of what is loosely bound.", "°C": [200, 300, 400], "forward": {"rev-vdW-DF2_zero_point_change_to_the_top_eV": -0.03, "rev-vdW-DF2_prefactor_over_the_top_at_300_°C_per_s": "3.8e+12", "log10_rate_constant_per_s": {"rev-vdW-DF2": [8.4, 9.2, 9.8], "r²SCAN+rVV10": [10.2, 10.7, 11.0], "optB88-vdW": [8.4, 9.2, 9.8], "RPBE": [5.7, 7.0, 7.9], "range": [4.5, 3.7, 3.1], "range_without_RPBE": [1.8, 1.5, 1.2]}}, "backward": {"rev-vdW-DF2_zero_point_change_to_the_top_eV": -0.02, "rev-vdW-DF2_prefactor_over_the_top_at_300_°C_per_s": "1.6e+12", "log10_rate_constant_per_s": {"rev-vdW-DF2": [9.3, 9.8, 10.2], "r²SCAN+rVV10": [12.3, 12.3, 12.3], "optB88-vdW": [8.8, 9.4, 9.8], "RPBE": [4.4, 5.8, 6.8], "range": [7.9, 6.5, 5.5], "range_without_RPBE": [3.5, 2.9, 2.5]}}}, "in_rev-vdW-DF2": {"apart": {"dmap*": "O to 3 Ni; N to 1 Ni", "HCOOH*": "O to 1 Ni", "Hdmap*": "N to 1 Ni", "HCOO*": "O to 1 Ni (×2)"}, "along_the_path": {"before": {"eV_against_the_top_on_the_structures_mesh": -0.14, "parting_O23–H24_Å": 1.07, "forming_O7–H24_Å": 1.45, "bonded": "O to 2 Ni; N to 1 Ni; O to 1 Ni"}, "top": {"eV_against_the_top_on_the_structures_mesh": 0.0, "parting_O23–H24_Å": 1.46, "forming_O7–H24_Å": 1.05, "bonded": "O to 2 Ni; N to 1 Ni; O to 1 Ni (×2)"}, "after": {"eV_against_the_top_on_the_structures_mesh": 0.0, "parting_O23–H24_Å": 1.46, "forming_O7–H24_Å": 1.05, "bonded": "O to 2 Ni; N to 1 Ni; O to 1 Ni (×2)"}}, "at_the_top": {"bonds_to_the_slab_Å": {"O7–Ni(s)": [2.08, 2.15], "N11–Ni(s)": [2.16], "O20–Ni(s)": [2.01], "O23–Ni(s)": [2.1]}, "own_bonds_Å": {"C1–C5": 1.52, "C5–O7": 1.46, "C5–C8": 1.53, "C8–N11": 1.49, "N11–C12": 1.49, "N11–C16": 1.49, "O20–C21": 1.27, "C21–O23": 1.3}, "bader_charge_e": -0.65, "bader_charges_e": {"C1": 0.02, "C5": 0.43, "O7": -1.11, "C8": 0.28, "N11": -0.91, "C12": 0.28, "C16": 0.27, "O20": -1.14, "C21": 1.42, "O23": -1.14}, "work_function_eV": {"clean": 5.34, "with_it": 4.08}, "d_band_centre_of_the_bonded_atoms_when_clean_eV": -1.46, "moment_of_the_cell_μB": {"clean": 64.57, "with_it": 64.2}, "largest_move_of_a_slab_atom_Å": 0.28, "wavenumbers_cm-1": "64 73 81 92 108 122 131 153 154 178 210 215 231 252 280 291 318 332 377 417 453 459 519 549 665 817 818 833 902 911 973 992 1037 1073 1078 1083 1113 1144 1154 1162 1207 1267 1270 1284 1309 1321 1361 1371 1382 1406 1414 1420 1428 1433 1437 1440 1444 1449 2271 2789 2851 2876 2879 2884 2942 2961 2977 2978 3006 3009 3012 3025", "structure_Å": "C1 0.00 0.00 3.93; H2 -0.29 -0.94 4.43; H3 -0.05 0.81 4.67; H4 1.04 -0.10 3.58; C5 -0.92 0.30 2.76; H6 -0.61 1.25 2.27; O7 -0.72 -0.72 1.74; C8 -2.40 0.35 3.14; H9 -2.49 0.54 4.23; H10 -2.85 -0.63 2.92; N11 -3.21 1.39 2.44; C12 -2.80 2.73 2.93; H13 -3.46 3.49 2.50; H14 -2.87 2.76 4.04; H15 -1.77 2.96 2.62; C16 -4.62 1.17 2.87; H17 -4.69 1.25 3.98; H18 -5.26 1.94 2.42; H19 -4.95 0.18 2.55; O20 -3.01 -2.98 2.12; C21 -1.95 -3.67 2.12; H22 -2.01 -4.78 2.29; O23 -0.75 -3.17 2.13; H24 -0.76 -1.70 2.11; Ni(s) 0.60 -0.75 0.05; Ni(s) -1.88 -0.74 0.02; Ni(s) -3.14 1.37 0.28; Ni(s) -3.18 -2.93 0.11; Ni(s) -0.60 -3.03 0.04"}}, "notes": ["Whatever has over nine atoms other than H is in a wider cell than the rest. Each energy is taken against its own cell's clean slab.", "Another path has a saddle in rev-vdW-DF2, at +0.14 eV from this top."], "run_times": ["a search for a fragment's poses with the learned potential PET-MAD (119 atoms): 1,342 s on 16 vCPUs (AMD EPYC).", "a search for a step's saddles with the learned potential PET-MAD (124 atoms): 2,556 s on 16 vCPUs (AMD EPYC).", "rev-vdW-DF2 search for a saddle and its ends in our DFT code, with the learned potential PET-MAD choosing the steps, 2 runs (124 atoms): 923 to 22,487 s each on 16 vCPUs (AMD EPYC, Intel Xeon).", "rev-vdW-DF2 relaxation of a slab in our DFT code (100 atoms): 535 s on 16 vCPUs (Intel Xeon).", "rev-vdW-DF2 single point on a slab in our DFT code, with a search for lower electronic states, 3 runs (100 to 124 atoms): 258 to 577 s each on 16 vCPUs (AMD EPYC, Intel Xeon).", "r²SCAN+rVV10 single point on a slab in our DFT code, with a search for lower electronic states, 2 runs (100 to 124 atoms): 732 to 1,001 s each on 16 vCPUs (Intel Xeon).", "optB88-vdW single point on a slab in our DFT code, with a search for lower electronic states, 2 runs (100 to 124 atoms): 526 to 1,067 s each on 16 vCPUs (Intel Xeon).", "RPBE single point on a slab in our DFT code, with a search for lower electronic states, 2 runs (100 to 124 atoms): 263 to 389 s each on 16 vCPUs (AMD EPYC, Intel Xeon).", "searches for saddles and their ends with a learned potential, and not DFT (124 atoms): 31 s on one shared H100.", "rev-vdW-DF2 force constants of an adsorbate by finite differences in our DFT code, 4 runs (124 atoms): 2,069 to 3,188 s each on 16 vCPUs (AMD EPYC, Intel Xeon)."]}